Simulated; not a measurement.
{"formula": "Ba2Sr4Ca5", "space_group": "C2/m", "property": "electric field gradients and quadrupole couplings", "method": {"name": "r²SCAN", "program": "dft", "known_error": "In our tests on 74 crystals, 83 quadrupole couplings of various elements lay typically 10% from the measured ones, and within 25% four times in five, though small ones can be far off."}, "notes": ["The gradients are for atoms at rest. Vzz is the tensor's principal value of largest size. A coupling is the size of eQVzz/h, for the isotope's tabulated quadrupole moment Q (Stone, IAEA, INDC(NDS)-0833, 2021). A site's number counts its element's sites in the structure's order."], "caution": "Some of these results are doubtful; see the notes after them.", "values": {"sites": {"Ba": {"Vzz_1e21_V_per_m2": -4.68, "asymmetry": 0.02, "Vzz_axis": "at 87° to its shortest bond (to Ca)", "isotope": "137Ba", "quadrupole_coupling_size_MHz": 26.7, "highest_NQR_line_MHz": 13.4}, "Sr1": {"Vzz_1e21_V_per_m2": 1.33, "asymmetry": 0.62, "isotope": "87Sr", "quadrupole_coupling_size_MHz": 9.83, "highest_NQR_line_MHz": 1.59}, "Sr2": {"Vzz_1e21_V_per_m2": -1.08, "asymmetry": 0.07, "isotope": "87Sr", "quadrupole_coupling_size_MHz": 7.99, "highest_NQR_line_MHz": 1.33}, "Ca1": {"Vzz_1e21_V_per_m2": 0.5, "asymmetry": 0.8, "isotope": "43Ca", "quadrupole_coupling_size_MHz": 0.498, "highest_NQR_line_MHz": 0.099}, "Ca2": {"Vzz_1e21_V_per_m2": -1.07, "asymmetry": 0.89, "isotope": "43Ca", "quadrupole_coupling_size_MHz": 1.05, "highest_NQR_line_MHz": 0.206}}}, "structure": {"cell": {"a": 13.46, "b": 8.048, "c": 10.956, "beta": 95.5}, "sites": [["Ba", "4i", 0.1317, 0, 0.6533], ["Sr", "4i", 0.3349, 0, 0.0515], ["Sr", "4i", 0.3604, 0, 0.4162], ["Ca", "2a", 0, 0, 0], ["Ca", "8j", 0.1074, 0.2537, 0.2695]], "relaxed_in": "r²SCAN", "starting_structure": "a calculated one from the Alexandria database"}, "ground_state": {"method": "r²SCAN", "program": "dft", "energy_above_hull_meV_per_atom": 68, "magnetic_order": "none", "kind_of_order_is_decided_in_this_method": false}, "notes_on_the_results": {"notes": ["At Sr1, Sr2, Ca1 and Ca2, a coarser mesh of k-points may change the gradient by up to a quarter, or by 0.04 × 10²¹ V/m² where it is small.", "Where the asymmetry is near 1, Vzz's sign and axis say little.", "The remaining notes are on the crystal's structure and ground state.", "No moments are counted, by the atomic spheres and the net moment, but the run that gives the ground state's energy is spin-polarised, which the real crystal may not be. Its spin density's absolute value adds up to 0.51 μB per atom. Other results here may be for a state without spin. A rougher run with a net moment of 1 μB held in the primitive cell lay 28 meV per atom lower, so a state with moments probably lies lower."]}, "run_times": {"this_property": ["r²SCAN single point with electric field gradients, 2 runs (11 atoms): 12 s (160 k-points) and 20 s (320 k-points) on 16 vCPUs (AMD EPYC)."]}}